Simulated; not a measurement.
{"formula": "Zn2GaAl8", "space_group": "C2/m", "property": "orbital make-up of the electronic states", "method": {"name": "r²SCAN, with Löwdin's projections of the states", "program": "our DFT code", "known_error": "In our tests on 61 crystals, our DFT code and VASP agreed within 0.05 eV on a centre and 1 point on a share nine times in ten, but another choice of orbitals often changes a share by 10 to 60% of itself, and typically moves a centre by 0.1 eV, or by 0.3 for an early metal's d and 0.7 for a metal's p."}, "notes": ["Our DFT code projects the states on free atoms' orbitals, made orthogonal by Löwdin's method, and our own script averages over energy, so counts and shares are approximate.", "A shell's centre is the mean energy of the middle 80% of its filled states, over all its element's atoms, and its marks are the means around their 10% and 90% points. Its count includes its share of the bonds, so a formally empty shell has one too.", "In our tests against measurement (in arXiv:1505.05245 and arXiv:2007.11150), r²SCAN put the d states of Zn and Cd 1.6 to 3.2 eV too high.", "Energies are from the Fermi level, and states are counted down to −17 eV. A shell may have gaps between its marks, so its centre is a mean and needn't be a level. Weight in a distant band can pull a mark far out, and the centre too.", "Densities of states are of both spins, and are converged to about 5%, except beside narrow peaks and in dips. Those at the Fermi level are averaged over about 0.1 eV, so beside a steep edge they take in its tail.", "The rest of the states lies in shells that aren't named, such as most elements' outer s, or in no orbital, as between the atoms. Most metals' empty p shells aren't projected on, so their neighbours' counts and shares take in part of that weight."], "values": {"filled_shells": {"Zn 3d": {"electrons_per_atom": 9.9, "centre_eV": -7.97, "lower_mark_eV": -8.3, "upper_mark_eV": -7.5}, "Ga 4s": {"electrons_per_atom": 1.2, "centre_eV": -5.8, "lower_mark_eV": -10.7, "upper_mark_eV": -1.0}, "Ga 4p": {"electrons_per_atom": 2.1, "centre_eV": -4.58, "lower_mark_eV": -9.2, "upper_mark_eV": -0.8}, "Al 3p": {"electrons_per_atom": 2.2, "centre_eV": -4.56, "lower_mark_eV": -9.2, "upper_mark_eV": -0.9}}, "states_at_the_fermi_level_per_eV_per_atom": 0.35, "mean_states_per_eV_per_atom_in_ranges_from_the_fermi_level": {"−1.5 to 0 eV": 0.33, "−0.3 to 0 eV": 0.34, "0 to 0.3 eV": 0.34, "0 to 1.5 eV": 0.36}, "shares_at_the_fermi_level_percent": {"Al 3p": 54, "Ga 4p": 7, "Ga 4s": 3, "Zn 3d": 1, "the rest": 35}, "states_at_the_fermi_level_per_eV_per_atom_of_its_element": {"Zn 3d": 0.017, "Ga 4s": 0.11, "Ga 4p": 0.26, "Al 3p": 0.26}}, "structure": {"cell": {"a": 14.289, "b": 4.013, "c": 6.307, "beta": 106.15}, "sites": [["Zn", "4i", 0.2717, 0, 0.3627], ["Ga", "2a", 0, 0, 0], ["Al", "4i", 0.0929, 0, 0.4584], ["Al", "4i", 0.1827, 0, 0.912], ["Al", "4i", 0.3616, 0, 0.8122], ["Al", "4i", 0.4528, 0, 0.2738]], "relaxed_in": "r²SCAN", "starting_structure": "a calculated one from the Alexandria database"}, "ground_state": {"method": "r²SCAN", "program": "our DFT code", "energy_above_hull_meV_per_atom": 44, "magnetic_order": "none"}, "notes_on_the_results": {"notes": ["Within 1.5 eV of the Fermi level the density of states, per eV and atom and averaged over about 0.1 eV, is highest (0.38) at +0.80 eV. Within 1.5 eV of the Fermi level it is lowest (0.30) at the lower end of that range."]}, "run_times": {"this_property": ["Our DFT code, r²SCAN single point with density of states (11 atoms, 486 k-points, 3,179-point k-mesh for the density of states): 35 s on 16 vCPUs (AMD EPYC)."]}}